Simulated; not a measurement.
{"formula": "Mg48Si34O85(OH)62", "space_group": "Pm", "property": "the elastic constants, and the bulk, shear and Young's moduli", "method": {"name": "small strains, starting from the crystal as relaxed in PBE+D3", "program": "our DFT code", "run_in": "PBE+D3", "as_run": ["Our DFT code strained the relaxed crystal, in PBE+D3."], "by_quantity": ["bulk modulus: PBE+D3, Hill's mean"], "in_general": "The cell is strained slightly along each independent direction, its atoms are relaxed, and the elastic constants are read from the stresses, in the ground state's own method and magnetic order. The moduli are Hill's means for a dense polycrystal at 0 K. They say how a perfect crystal gives at first, and nothing of when it yields or breaks. Our DFT code, VASP or ABINIT gives the forces and stresses, and our own scripts fit the constants to them. Outside our DFT code they also relax the atoms, and they correct VASP's stress for its cutoff."}, "notes": ["Our DFT code strained the relaxed crystal, in PBE+D3."], "caution": "Some of these results are doubtful; see the notes after them.", "structure": {"cell": {"a": 7.226, "b": 9.268, "c": 43.54, "beta": 90.98}, "sites": [["Mg", "1a", 0, 0, 0], ["Mg", "1a", -0.0018, 0, 0.2498], ["Mg", "1a", 0.0209, 0, 0.1246], ["Mg", "1a", 0.8287, 0, 0.6265], ["Mg", "1a", 0.8335, 0, 0.502], ["Mg", "1a", 0.8585, 0, 0.7508], ["Mg", "1a", 0.8946, 0, 0.3769], ["Mg", "1a", 0.9319, 0, 0.8753], ["Mg", "1b", 0.0161, 0.5, 0.0623], ["Mg", "1b", 0.0157, 0.5, 0.1871], ["Mg", "1b", 0.8268, 0.5, 0.5643], ["Mg", "1b", 0.8385, 0.5, 0.6886], ["Mg", "1b", 0.8508, 0.5, 0.4394], ["Mg", "1b", 0.8893, 0.5, 0.8132], ["Mg", "1b", 0.9537, 0.5, 0.3125], ["Mg", "1b", 0.9724, 0.5, 0.9375], ["Mg", "2c", -0.011, 0.3343, 0.2501], ["Mg", "2c", 0.0028, 0.3346, 1.0004], ["Mg", "2c", 0.0158, 0.1655, 0.0627], ["Mg", "2c", 0.0116, 0.1655, 0.1875], ["Mg", "2c", 0.0191, 0.3345, 0.1251], ["Mg", "2c", 0.8294, 0.3345, 0.6261], ["Mg", "2c", 0.8289, 0.1655, 0.5639], ["Mg", "2c", 0.838, 0.1654, 0.6882], ["Mg", "2c", 0.8373, 0.3346, 0.5016], ["Mg", "2c", 0.8552, 0.3347, 0.7504], ["Mg", "2c", 0.8592, 0.1655, 0.4392], ["Mg", "2c", 0.8887, 0.166, 0.8125], ["Mg", "2c", 0.8931, 0.3345, 0.3762], ["Mg", "2c", 0.9322, 0.3357, 0.8753], ["Mg", "2c", 0.9536, 0.1654, 0.3131], ["Mg", "2c", 0.973, 0.166, 0.9382], ["H", "1a", 0.1185, 0, 0.5453], ["H", "1a", 0.1233, 0, 0.6674], ["H", "1a", 0.1558, 0, 0.4239], ["H", "1a", 0.1654, 0, 0.7896], ["H", "1a", 0.2249, 0, 0.9144], ["H", "1a", 0.2385, 0, 0.2947], ["H", "1a", 0.278, 0, 0.0392], ["H", "1a", 0.2833, 0, 0.1657], ["H", "1a", 0.5606, 0, 0.5863], ["H", "1a", 0.5777, 0, 0.712], ["H", "1a", 0.5813, 0, 0.4591], ["H", "1a", 0.6378, 0, 0.8363], ["H", "1a", 0.6639, 0, 0.3317], ["H", "1a", 0.6952, 0, 0.9606], ["H", "1a", 0.7196, 0, 0.2047], ["H", "1a", 0.7292, 0, 0.0828], ["H", "1b", 0.1169, 0.5, 0.6063], ["H", "1b", 0.1286, 0.5, 0.4844], ["H", "1b", 0.1376, 0.5, 0.7284], ["H", "1b", 0.2008, 0.5, 0.8525], ["H", "1b", 0.1826, 0.5, 0.3583], ["H", "1b", 0.2594, 0.5, 0.976], ["H", "1b", 0.2666, 0.5, 0.2303], ["H", "1b", 0.2861, 0.5, 0.1023], ["H", "1b", 0.5647, 0.5, 0.6492], ["H", "1b", 0.5648, 0.5, 0.5232], ["H", "1b", 0.6001, 0.5, 0.775], ["H", "1b", 0.608, 0.5, 0.3952], ["H", "1b", 0.6629, 0.5, 0.8978], ["H", "1b", 0.6911, 0.5, 0.2659], ["H", "1b", 0.7193, 0.5, 0.0219], ["H", "1b", 0.7298, 0.5, 0.1438], ["H", "2c", 0.2254, 0.3274, 0.9148], ["H", "2c", 0.2286, 0.3225, 0.2943], ["H", "2c", 0.2601, 0.1716, 0.9788], ["H", "2c", 0.2794, 0.3256, 0.0421], ["H", "2c", 0.2659, 0.1801, 0.2303], ["H", "2c", 0.2824, 0.3225, 0.1673], ["H", "2c", 0.2862, 0.1758, 0.1047], ["H", "2c", 0.5662, 0.177, 0.5219], ["H", "2c", 0.5609, 0.324, 0.5841], ["H", "2c", 0.5643, 0.1749, 0.6464], ["H", "2c", 0.5761, 0.3263, 0.7089], ["H", "2c", 0.5822, 0.3213, 0.4593], ["H", "2c", 0.5993, 0.1711, 0.7722], ["H", "2c", 0.6186, 0.176, 0.3956], ["H", "2c", 0.6378, 0.3275, 0.8363], ["Si", "2c", 0.2143, 0.1659, 0.6066], ["Si", "2c", 0.2159, 0.3343, 0.5462], ["Si", "2c", 0.2205, 0.3341, 0.667], ["Si", "2c", 0.2265, 0.1654, 0.4861], ["Si", "2c", 0.235, 0.1656, 0.7273], ["Si", "2c", 0.2473, 0.3356, 0.4265], ["Si", "2c", 0.2587, 0.3351, 0.7871], ["Si", "2c", 0.3006, 0.1646, 0.8464], ["Si", "2c", 0.2921, 0.165, 0.3676], ["Si", "2c", 0.5623, 0.1646, 0.9036], ["Si", "2c", 0.5571, 0.3349, 0.3217], ["Si", "2c", 0.6013, 0.3352, 0.963], ["Si", "2c", 0.6013, 0.1629, 0.2626], ["Si", "2c", 0.6216, 0.1654, 0.0227], ["Si", "2c", 0.6228, 0.3357, 0.2031], ["Si", "2c", 0.632, 0.3345, 0.0829], ["Si", "2c", 0.6326, 0.1651, 0.1431], ["O", "1a", -0.015, 0, 0.5442], ["O", "1a", -0.0102, 0, 0.6673], ["O", "1a", 0.0232, 0, 0.4208], ["O", "1a", 0.032, 0, 0.7904], ["O", "1a", 0.0903, 0, 0.9145], ["O", "1a", 0.1046, 0, 0.295], ["O", "1a", 0.1443, 0, 0.0409], ["O", "1a", 0.1497, 0, 0.1672], ["O", "1a", 0.2994, 0, 0.6035], ["O", "1a", 0.3129, 0, 0.4824], ["O", "1a", 0.3183, 0, 0.7235], ["O", "1a", 0.371, 0, 0.8375], ["O", "1a", 0.3745, 0, 0.3645], ["O", "1a", 0.4914, 0, 0.9125], ["O", "1a", 0.513, 0, 0.2613], ["O", "1a", 0.5462, 0, 0.1456], ["O", "1a", 0.5378, 0, 0.0266], ["O", "1a", 0.6942, 0, 0.5847], ["O", "1a", 0.7114, 0, 0.7102], ["O", "1a", 0.7152, 0, 0.4584], ["O", "1a", 0.7723, 0, 0.8363], ["O", "1a", 0.7977, 0, 0.3316], ["O", "1a", 0.8287, 0, 0.9601], ["O", "1a", 0.8528, 0, 0.2066], ["O", "1a", 0.8628, 0, 0.0833], ["O", "1b", -0.0047, 0.5, 0.4826], ["O", "1b", 0.0041, 0.5, 0.7288], ["O", "1b", 0.0672, 0.5, 0.8522], ["O", "1b", 0.0487, 0.5, 0.3578], ["O", "1b", 0.1256, 0.5, 0.9777], ["O", "1b", 0.1328, 0.5, 0.2308], ["O", "1b", 0.1525, 0.5, 0.104], ["O", "1b", 0.3016, 0.5, 0.5429], ["O", "1b", 0.3049, 0.5, 0.6638], ["O", "1b", 0.3398, 0.5, 0.7817], ["O", "1b", 0.3356, 0.5, 0.4225], ["O", "1b", 0.4877, 0.5, 0.3154], ["O", "1b", 0.5199, 0.5, 0.9684], ["O", "1b", 0.5351, 0.5, 0.2044], ["O", "1b", 0.5469, 0.5, 0.086], ["O", "1b", 0.6983, 0.5, 0.6474], ["O", "1b", 0.6984, 0.5, 0.5218], ["O", "1b", 0.734, 0.5, 0.7733], ["O", "1b", 0.7418, 0.5, 0.3943], ["O", "1b", 0.7965, 0.5, 0.8984], ["O", "1b", 0.8241, 0.5, 0.2684], ["O", "1b", 0.8528, 0.5, 0.0218], ["O", "1b", 0.8632, 0.5, 0.1449], ["O", "1b", 0.9834, 0.5, 0.6058], ["O", "2c", -0.0075, 0.1661, 0.606], ["O", "2c", -0.0058, 0.3343, 0.5445], ["O", "2c", -0.0012, 0.3336, 0.6674], ["O", "2c", 0.0051, 0.1651, 0.4831], ["O", "2c", 0.0136, 0.1666, 0.7288], ["O", "2c", 0.0266, 0.3367, 0.4216], ["O", "2c", 0.0379, 0.3332, 0.7899], ["O", "2c", 0.0739, 0.1707, 0.3592], ["O", "2c", 0.0819, 0.167, 0.8528], ["O", "2c", 0.0915, 0.3319, 0.915], ["O", "2c", 0.0951, 0.3316, 0.2944], ["O", "2c", 0.1262, 0.1667, 0.9781], ["O", "2c", 0.1325, 0.1691, 0.2307], ["O", "2c", 0.1455, 0.3324, 0.0413], ["O", "2c", 0.1487, 0.3317, 0.1673], ["O", "2c", 0.1523, 0.1679, 0.1043], ["O", "2c", 0.2999, 0.265, 0.5786], ["O", "2c", 0.3028, 0.2368, 0.6385], ["O", "2c", 0.3049, 0.2316, 0.5191], ["O", "2c", 0.3136, 0.2631, 0.6985], ["O", "2c", 0.3183, 0.2735, 0.4603], ["O", "2c", 0.3333, 0.235, 0.7585], ["O", "2c", 0.3618, 0.2709, 0.8181], ["O", "2c", 0.3429, 0.2216, 0.4026], ["O", "2c", 0.4325, 0.2217, 0.8749], ["O", "2c", 0.4204, 0.2709, 0.3474], ["O", "2c", 0.4995, 0.2714, 0.9318], ["O", "2c", 0.4974, 0.2459, 0.2905], ["O", "2c", 0.5251, 0.2344, 0.9914], ["O", "2c", 0.5277, 0.2436, 0.231], ["O", "2c", 0.5412, 0.2635, 0.0513], ["O", "2c", 0.5429, 0.2611, 0.1711], ["O", "2c", 0.5471, 0.2374, 0.1112], ["O", "2c", 0.6948, 0.332, 0.5844], ["O", "2c", 0.6982, 0.1676, 0.6471], ["O", "2c", 0.7, 0.1683, 0.5216], ["O", "2c", 0.71, 0.3325, 0.7098], ["O", "2c", 0.7157, 0.331, 0.4584], ["O", "2c", 0.7333, 0.1666, 0.7728], ["O", "2c", 0.7521, 0.1682, 0.3949], ["O", "2c", 0.7716, 0.3319, 0.8359], ["O", "2c", 0.7815, 0.167, 0.8977], ["O", "2c", 0.7748, 0.3281, 0.3304], ["O", "2c", 0.8223, 0.3333, 0.9606], ["O", "2c", 0.8218, 0.1641, 0.2676], ["O", "2c", 0.8432, 0.1664, 0.0217], ["O", "2c", 0.8442, 0.3347, 0.206], ["O", "2c", 0.8543, 0.1658, 0.1446], ["O", "2c", 0.8537, 0.3338, 0.0832]], "relaxed_in": "PBE+D3", "starting_structure": "a measured one from the Crystallography Open Database"}, "values": {"bulk_modulus_in_GPa": 66, "shear_modulus_in_GPa": 39, "Young's_modulus_in_GPa": 98}, "notes_on_the_results": {"notes": ["Elastic constants in GPa (atoms relaxed under strains of about 1%, x along a and y in the plane of a and b): C₁₁ = 97.7, C₁₂ = 16.4, C₁₃ = 18.8, C₂₂ = 193, C₂₃ = 50.3, C₃₃ = 177, C₄₄ = 65.7, C₅₅ = 20.7, C₆₆ = 17.7, C₁₅ = 2.3, C₂₅ = 1.1, C₃₅ = 2.9, C₄₆ = −3.7.", "A polycrystal, by Hill's mean: bulk modulus 66.4 GPa, shear modulus 39.3 GPa, Young's modulus 98.4 GPa, Poisson's ratio 0.25. The crystal is so anisotropic that the mean is only a rough guide, since Reuss's and Voigt's bounds put the shear modulus between 32.3 and 46.3 GPa."]}, "run_times": {"this_calculation": ["Our DFT code, PBE+D3 relaxation in a fixed cell for the elastic constants, 9 runs (291 atoms, 12 k-points): from 5.2 min (3 steps) to 19 min (8 steps) on 16 vCPUs, summing to 1.8 h."]}}